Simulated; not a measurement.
{"formula": "Ba4FeRe2O12", "space_group": "C2/m", "property": "magnetic ordering temperature, exchange couplings and magnons", "method": {"name": "r²SCAN+U (U = 2.5 eV on Fe) fit to collinear orders' energies, with a classical Monte Carlo", "program": "The DFT code and UppASD 6.0.2", "known_error": "On oxides and fluorides with a U it was mostly too low, and came within a quarter of the measured ordering temperature for 7 of 9 in our first test but only 1 of 11 in a second, where it gave 0.1 to 2 times the measured one, and it was far too high for a ferromagnetic iodide."}, "notes": ["These values belong to the calculated collinear order, which may well not be the real one, and another order would have others.", "The couplings are from the energies of collinear orders, with the relaxed crystal held. 11 runs were made, in cells of up to 76 atoms. The k-meshes have 24 to 36 points.", "The Curie–Weiss temperature is much rougher than an ordering temperature, and can have the wrong sign where couplings compete.", "A coupling's neighbours are the number of such pairs that an atom of its first site has, on average.", "With the same couplings, quantum spins S would have mean-field and Curie–Weiss temperatures (S + 1)/S times as large as these classical ones.", "With a U the couplings and magnons may still be too strong. Classical spins order too low, which can hide that in the temperature.", "The values leave out spin–orbit coupling.", "The remaining notes are on the crystal's structure and ground state.", "In our tests on oxides, the gap in r²SCAN with a U missed measured ones by 0.5 eV on average, and was about as often too wide as too narrow.", "r²SCAN+U can choose the wrong magnetic order, or give one to a crystal that really has none.", "With a U, an order of the d orbitals can distort a crystal far more than it really does."], "caution": "Some of these results are doubtful; see the notes after them.", "structure": {"cell": {"a": 9.86, "b": 5.77, "c": 9.874, "beta": 110.03}, "sites": [["Ba", "4i", 0.1301, 0, 0.3929], ["Ba", "4i", 0.2919, 0, 0.875], ["Fe", "2a", 0, 0, 0], ["Re", "4i", 0.4184, 0, 0.2588], ["O", "4i", 0.2137, 0, 0.1305], ["O", "4i", 0.3906, 0, 0.6362], ["O", "8j", 0.0486, 0.2681, 0.867], ["O", "8j", 0.1276, 0.268, 0.6376]], "relaxed_in": "r²SCAN+U (U = 2.5 eV on Fe)", "starting_structure": "a guess, made by putting other elements into another crystal's structure, and relaxing or resizing it with learned potentials"}, "values": {"neel_temperature_K": null, "mean_field_temperature_K": null, "curie_weiss_temperature_K": -32, "model_keeps_the_order": null, "magnon_bandwidth_meV": null, "mean_spins_with_what_they_induce_μB": {"Fe": 4.0}, "chief_couplings": [{"pair": "Fe–Fe", "distance_Å": 5.71, "neighbours": 2, "spins": "opposed", "J_meV": -0.61}, {"pair": "Fe–Fe", "distance_Å": 5.71, "neighbours": 2, "spins": "parallel", "J_meV": -0.6}, {"pair": "Fe–Fe", "distance_Å": 5.77, "neighbours": 2, "spins": "opposed", "J_meV": -2.88}]}, "ground_state": {"method": "r²SCAN+U", "program": "dft", "energy_above_hull_meV_per_atom": 0, "magnetic_order": "antiferromagnetic"}, "notes_on_the_results": {"notes": ["They are fitted to E = −Σ J e·e over pairs of unit vectors, so a positive J favours parallel spins. There are 4 couplings, out to 9.8 Å, which take in those of longer bonds. Of the couplings, 1 is too small to tell from none, and taken as none. The fit misses the energies by 0.03 meV per spin, where those energies span 7.0 meV per spin.", "All of one atom's couplings add up to: Fe +5.78 meV. In such a sum each counts as positive where it favours this order. In the model, parallel spins lie 7.0 meV per spin above this order, with the structure held.", "Cooled in UppASD, the model ends in a spiral or canted state, 0.05 meV per spin below this order. That gain is 1.8% of the cooled state's energy. In that state the Fe–Fe pairs at 5.71 Å that are parallel in this order have a mean cosine of 0.00, and the Fe–Fe pairs at 5.71 Å that are opposed in this order have a mean cosine of −0.21. The gain is under twice what the fit misses its own energies by, so it doesn't show which state is really lower.", "In a classical Monte Carlo (UppASD) the cooled state orders at 2.7 K, against 23 K in mean field. Since that state isn't the collinear order that was calculated, neither of its temperatures is given as a value. In one direction its order has next to no stiffness, since its layers or chains are hardly coupled or since couplings cancel, and a lone layer or chain of such spins never quite orders. So the Monte Carlo's figure is only an estimate: the temperature at which the order spreads across the finite sample that was simulated, or across one of its layers. Whether and where the real crystal orders would depend on its anisotropy and on quantum fluctuations, which are left out.", "The remaining notes are on the crystal's structure and ground state.", "The crystal's relaxation began in space group R-3m with 19 atoms in the primitive cell, and didn't keep that symmetry."]}, "run_times": {"this_property": ["r²SCAN+U single point, 11 runs (spin-polarised): from 16 s (38 atoms, 36 k-points) to 3.4 min (76 atoms, 3×3×3 k-mesh) on 16 vCPUs, summing to 20 min.", "UppASD, classical Heisenberg Monte Carlo temperature scan with the model's ground state (2 spins and 6 couplings per cell, supercells of some thousands of spins): 38 s on 16 vCPUs (AMD EPYC).", "Together these used 5.4 vCPU-hours."]}}